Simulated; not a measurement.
{"series": "Responses to fields and strains: AlN with 8 X on cation sites and 8 Zr on cation sites, in a cell of 48 formula units, as a film at +2% strain", "what_changes": "the element X", "about": "These values are gathered from the members' own records, and the series may have further members that aren't given here. A pair of members is compared in the methods that have both. The methods disagree on it if two put it in opposite orders, each by more than any stated margin, and it's otherwise too close to tell if one is within that margin. Signs are counted likewise. A percentage is null where the mean size is within the margin. Agreement between methods doesn't show that they're right.", "quantities": [{"quantity": "the wurtzite phase's static permittivity along c", "methods_and_checks": ["DFT, for one domain at 0 K, from structures that the learned potential PET-MAD proposed. Each functional has its own relaxations. Against measurements, the static permittivity of stress-free cells in r²SCAN+rVV10 had errors of −35 to +15% (9 values) in AlN and its alloys."], "members": [{"member": "Mg", "r²SCAN+rVV10": 14.28, "r²SCAN": 14.21, "PBEsol": 15.61, "LDA": 15.39}, {"member": "Ca", "r²SCAN+rVV10": 13.97, "r²SCAN": 14.16, "PBEsol": 15.04, "LDA": 14.72}, {"member": "Zn", "r²SCAN+rVV10": 15.0, "r²SCAN": 15.05, "PBEsol": 16.35, "LDA": 15.93}], "agreement": {"margin": 0.05, "all methods": {"on_each_member's_sign": {"agree": 3, "disagree": 0}, "on_each_pair's_order": {"agree": 2, "disagree": 0, "too_close_to_tell": 1}}, "r²SCAN against r²SCAN+rVV10": {"on_each_member's_sign": {"agree": 3, "disagree": 0}, "on_each_pair's_order": {"agree": 2, "disagree": 0, "too_close_to_tell": 1}, "mean_difference": 0.0567, "mean_absolute_difference_as_percent_of_the_mean_size": 0.7, "mean_absolute_difference_in_changes_between_members_as_percent_of_their_mean_size": 25.2}, "PBEsol against r²SCAN+rVV10": {"on_each_member's_sign": {"agree": 3, "disagree": 0}, "on_each_pair's_order": {"agree": 3, "disagree": 0}, "mean_difference": 1.25, "mean_absolute_difference_as_percent_of_the_mean_size": 8.7, "mean_absolute_difference_in_changes_between_members_as_percent_of_their_mean_size": 27.2}, "LDA against r²SCAN+rVV10": {"on_each_member's_sign": {"agree": 3, "disagree": 0}, "on_each_pair's_order": {"agree": 3, "disagree": 0}, "mean_difference": 0.93, "mean_absolute_difference_as_percent_of_the_mean_size": 6.5, "mean_absolute_difference_in_changes_between_members_as_percent_of_their_mean_size": 35.0}}}, {"quantity": "the wurtzite phase's e33, in C/m²", "methods_and_checks": ["DFT, for one domain at 0 K, from structures that the learned potential PET-MAD proposed. Each functional has its own relaxations. Against measurements, the constants e of stress-free cells in r²SCAN+rVV10 had errors of −13 to +24% (14 values) in AlN and its alloys."], "members": [{"member": "Mg", "r²SCAN+rVV10": 3.04, "r²SCAN": 2.95, "PBEsol": 3.26, "LDA": 3.38}, {"member": "Ca", "r²SCAN+rVV10": 2.26, "r²SCAN": 2.14, "PBEsol": 2.46, "LDA": 2.64}, {"member": "Zn", "r²SCAN+rVV10": 2.65, "r²SCAN": 2.57, "PBEsol": 2.85, "LDA": 2.93}], "agreement": {"margin": 0.015, "all methods": {"on_each_member's_sign": {"agree": 3, "disagree": 0}, "on_each_pair's_order": {"agree": 3, "disagree": 0}}, "r²SCAN against r²SCAN+rVV10": {"on_each_member's_sign": {"agree": 3, "disagree": 0}, "on_each_pair's_order": {"agree": 3, "disagree": 0}, "mean_difference": -0.0967, "mean_absolute_difference_as_percent_of_the_mean_size": 3.6, "mean_absolute_difference_in_changes_between_members_as_percent_of_their_mean_size": 5.1}, "PBEsol against r²SCAN+rVV10": {"on_each_member's_sign": {"agree": 3, "disagree": 0}, "on_each_pair's_order": {"agree": 3, "disagree": 0}, "mean_difference": 0.207, "mean_absolute_difference_as_percent_of_the_mean_size": 7.8, "mean_absolute_difference_in_changes_between_members_as_percent_of_their_mean_size": 2.6}, "LDA against r²SCAN+rVV10": {"on_each_member's_sign": {"agree": 3, "disagree": 0}, "on_each_pair's_order": {"agree": 3, "disagree": 0}, "mean_difference": 0.333, "mean_absolute_difference_as_percent_of_the_mean_size": 12.6, "mean_absolute_difference_in_changes_between_members_as_percent_of_their_mean_size": 12.8}}}, {"quantity": "the wurtzite phase's d33 with its plane clamped, in pm/V", "methods_and_checks": ["DFT, for one domain at 0 K, from structures that the learned potential PET-MAD proposed. Each functional has its own relaxations. Against measurements, the constants d of stress-free cells in r²SCAN+rVV10 had errors of −22 to +28% (9 values) in AlN and its alloys."], "members": [{"member": "Mg", "r²SCAN+rVV10": 16.48, "r²SCAN": 15.83, "PBEsol": 20.48, "LDA": 20.4}, {"member": "Ca", "r²SCAN+rVV10": 12.12, "r²SCAN": 11.38, "PBEsol": 14.89, "LDA": 15.57}, {"member": "Zn", "r²SCAN+rVV10": 11.85, "r²SCAN": 11.49, "PBEsol": 14.16, "LDA": 13.72}], "agreement": {"margin": 0.05, "all methods": {"on_each_member's_sign": {"agree": 3, "disagree": 0}, "on_each_pair's_order": {"agree": 2, "disagree": 1}}, "r²SCAN against r²SCAN+rVV10": {"on_each_member's_sign": {"agree": 3, "disagree": 0}, "on_each_pair's_order": {"agree": 2, "disagree": 1}, "mean_difference": -0.583, "mean_absolute_difference_as_percent_of_the_mean_size": 4.3, "mean_absolute_difference_in_changes_between_members_as_percent_of_their_mean_size": 8.2}, "PBEsol against r²SCAN+rVV10": {"on_each_member's_sign": {"agree": 3, "disagree": 0}, "on_each_pair's_order": {"agree": 3, "disagree": 0}, "mean_difference": 3.03, "mean_absolute_difference_as_percent_of_the_mean_size": 22.4, "mean_absolute_difference_in_changes_between_members_as_percent_of_their_mean_size": 36.5}, "LDA against r²SCAN+rVV10": {"on_each_member's_sign": {"agree": 3, "disagree": 0}, "on_each_pair's_order": {"agree": 3, "disagree": 0}, "mean_difference": 3.08, "mean_absolute_difference_as_percent_of_the_mean_size": 22.8, "mean_absolute_difference_in_changes_between_members_as_percent_of_their_mean_size": 44.3}}}, {"quantity": "the wurtzite phase's thickness coupling kt², in %", "methods_and_checks": ["DFT, for one domain at 0 K, from structures that the learned potential PET-MAD proposed. Each functional has its own relaxations. Against measurements, the coupling of stress-free cells in r²SCAN+rVV10 had errors of −4 to +94% (7 values) in AlN and its alloys."], "members": [{"member": "Mg", "r²SCAN+rVV10": 28.4, "r²SCAN": 27.0, "PBEsol": 32.6, "LDA": 33.6}, {"member": "Ca", "r²SCAN+rVV10": 18.2, "r²SCAN": 16.2, "PBEsol": 21.6, "LDA": 24.0}, {"member": "Zn", "r²SCAN+rVV10": 19.1, "r²SCAN": 18.2, "PBEsol": 21.8, "LDA": 22.2}], "agreement": {"margin": 0.15, "all methods": {"on_each_member's_sign": {"agree": 3, "disagree": 0}, "on_each_pair's_order": {"agree": 2, "disagree": 1}}, "r²SCAN against r²SCAN+rVV10": {"on_each_member's_sign": {"agree": 3, "disagree": 0}, "on_each_pair's_order": {"agree": 3, "disagree": 0}, "mean_difference": -1.43, "mean_absolute_difference_as_percent_of_the_mean_size": 6.5, "mean_absolute_difference_in_changes_between_members_as_percent_of_their_mean_size": 10.8}, "PBEsol against r²SCAN+rVV10": {"on_each_member's_sign": {"agree": 3, "disagree": 0}, "on_each_pair's_order": {"agree": 3, "disagree": 0}, "mean_difference": 3.43, "mean_absolute_difference_as_percent_of_the_mean_size": 15.7, "mean_absolute_difference_in_changes_between_members_as_percent_of_their_mean_size": 14.7}, "LDA against r²SCAN+rVV10": {"on_each_member's_sign": {"agree": 3, "disagree": 0}, "on_each_pair's_order": {"agree": 2, "disagree": 1}, "mean_difference": 4.7, "mean_absolute_difference_as_percent_of_the_mean_size": 21.5, "mean_absolute_difference_in_changes_between_members_as_percent_of_their_mean_size": 26.5}}}, {"quantity": "the wurtzite phase's C33, in GPa", "methods_and_checks": ["DFT, for one domain at 0 K, from structures that the learned potential PET-MAD proposed. Each functional has its own relaxations. Against measurements, the stiffness of stress-free cells in r²SCAN+rVV10 had errors of −16 to +14% (19 values) in AlN and its alloys."], "members": [{"member": "Mg", "r²SCAN+rVV10": 184.0, "r²SCAN": 186.0, "PBEsol": 159.0, "LDA": 166.0}, {"member": "Ca", "r²SCAN+rVV10": 187.0, "r²SCAN": 188.0, "PBEsol": 165.0, "LDA": 170.0}, {"member": "Zn", "r²SCAN+rVV10": 224.0, "r²SCAN": 224.0, "PBEsol": 201.0, "LDA": 213.0}], "agreement": {"margin": 1.5, "all methods": {"on_each_member's_sign": {"agree": 3, "disagree": 0}, "on_each_pair's_order": {"agree": 3, "disagree": 0}}, "r²SCAN against r²SCAN+rVV10": {"on_each_member's_sign": {"agree": 3, "disagree": 0}, "on_each_pair's_order": {"agree": 3, "disagree": 0}, "mean_difference": 1.0, "mean_absolute_difference_as_percent_of_the_mean_size": 0.5, "mean_absolute_difference_in_changes_between_members_as_percent_of_their_mean_size": 5.0}, "PBEsol against r²SCAN+rVV10": {"on_each_member's_sign": {"agree": 3, "disagree": 0}, "on_each_pair's_order": {"agree": 3, "disagree": 0}, "mean_difference": -23.3, "mean_absolute_difference_as_percent_of_the_mean_size": 11.8, "mean_absolute_difference_in_changes_between_members_as_percent_of_their_mean_size": 7.5}, "LDA against r²SCAN+rVV10": {"on_each_member's_sign": {"agree": 3, "disagree": 0}, "on_each_pair's_order": {"agree": 3, "disagree": 0}, "mean_difference": -15.3, "mean_absolute_difference_as_percent_of_the_mean_size": 7.7, "mean_absolute_difference_in_changes_between_members_as_percent_of_their_mean_size": 17.5}}}]}